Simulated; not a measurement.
{"formula": "Ba2EuI6", "space_group": "P-62m", "property": "effective masses", "method": {"name": "r²SCAN+rVV10 without spin–orbit coupling or phonons, as the bare bands' conductivity masses, averaged over each edge's carriers at 300 K", "program": "The DFT code and BoltzTraP2 26.3.1", "known_error": "We have no test on magnets or on bands as narrow as its holes', whose masses depend strongly on the functional, and whose real carriers often hop as small polarons."}, "notes": ["A carrier's mass is the harmonic mean over directions.", "The distance to the next band is the least at one k-point, among the states within 0.1 eV of the edge.", "A density-of-states mass is that of one band with both spins which would hold as many carriers.", "Spin–orbit coupling on its heavy atoms can change the masses markedly.", "The moments are held in their order, which a real crystal may have lost at 300 K. Another order, even of nearly the same energy, can halve or double a heavy mass.", "Values are capped at 50 mₑ. A heavier mass is only rough, and the interpolation's noise can make it far too light.", "r²SCAN+rVV10 puts europium's filled 4f states too high, so the holes here may be theirs where a real crystal's aren't.", "The remaining notes are on the crystal's structure and ground state.", "r²SCAN can make the volume of a compound of divalent Eu 5% too small.", "r²SCAN puts europium's filled 4f states too high, so the real gap may be much wider than r²SCAN's.", "With spin–orbit coupling a gap in r²SCAN+rVV10 is usually too narrow, so it needn't be nearer the real one than the gap without.", "r²SCAN+rVV10 can choose the wrong magnetic order, or give one to a crystal that really has none."], "caution": "Some of these results are doubtful; see the notes after them.", "values": {"electron_mass_mₑ": 0.5, "electron_masses_by_direction_mₑ": {"in the ab plane": 0.53, "along c": 0.45}, "electron_density_of_states_mass_mₑ": 0.32, "effective_density_of_conduction_states_at_300_K_per_cm3": 4.6e+18, "conduction_bottom_at": "Γ", "distance_to_the_next_conduction_band_of_its_spin_eV": 1.0, "distance_to_the_conduction_bottom_of_the_other_spin_eV": 0.07, "hole_mass_mₑ": "over 50", "hole_masses_by_direction_mₑ": {"in the ab plane": "over 50", "along c": "over 50"}, "hole_density_of_states_mass_mₑ": 38, "effective_density_of_valence_states_at_300_K_per_cm3": 6e+21, "valence_top_at": "M", "distance_to_the_next_valence_band_of_its_spin_eV": 0.0, "distance_to_the_valence_top_of_the_other_spin_eV": 2.25}, "structure": {"cell": {"a": 9.116, "c": 4.914}, "sites": [["Ba", "2c", "1/3", "2/3", 0], ["Eu", "1b", 0, 0, 0.5], ["I", "3f", 0.2491, 0, 0], ["I", "3g", 0.5947, 0, 0.5]], "relaxed_in": "r²SCAN+rVV10", "starting_structure": "a calculated one from the Alexandria database"}, "ground_state": {"method": "r²SCAN+rVV10", "program": "dft", "energy_above_hull_meV_per_atom": 0, "magnetic_order": "ferromagnetic", "kind_of_order_is_decided_in_this_method": false}, "notes_on_the_results": {"notes": ["The valence band comes within 0.02 eV of its top at Γ too.", "Holes, whose edge lies at M: 2300 mₑ in the ab plane and 130 along c, with a harmonic mean of 350. Their band comes within 0.02 eV of that edge at Γ, where the gap counts as direct. Their density-of-states mass, that of one band with both spins which would hold as many carriers as all their valleys do, is 38.5 mₑ. At the edge's own wavevector, the next band of its spin lies 0.01 eV lower. Among the states within 0.1 eV of the edge, that vertical distance falls to zero. The other spin's edge lies about 2.25 eV lower.", "HSE06 puts a band edge in another valley, so the masses may differ from these.", "The gap of these bands, 0.78 eV, is well under HSE06's, 2.79, so their edges may be other states than the real ones, or have other shapes.", "The remaining notes are on the crystal's structure and ground state.", "Learned potentials relaxed some other structures of this formula and put them higher, and DFT didn't calculate them, so one may still be lower.", "The magnetic order is undecided, since the lowest states are too close to rank with confidence."]}, "run_times": {"this_property": ["r²SCAN+rVV10 single point with band energies, 5 runs (9 atoms, 128 k-points, spin-polarised): from 22 s (bands at 38 k-points) to 66 s (bands at 320 k-points) on 16 vCPUs, summing to 3.1 min.", "BoltzTraP2, band interpolation and Boltzmann transport (9 atoms, 9 bands, 88 irreducible k-points): 4 s on 4 vCPUs (Intel Xeon).", "Together these used 50 vCPU-minutes."]}}